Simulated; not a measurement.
{"formula": "Ca4GdO(BO3)3", "space_group": "Cm", "property": "altermagnetism and spin splitting", "method": {"name": "r²SCAN", "program": "dft", "known_error": "Its classing of a given order agreed with a second analysis for all 137 antiferromagnets in our tests, so it is as sure as the calculated order and structure."}, "notes": ["The remaining notes are on the crystal's structure and ground state.", "The gap in r²SCAN is typically 20 to 30% too narrow, by our tests.", "r²SCAN can choose the wrong magnetic order, or give one to a crystal that really has none."], "structure": {"cell": {"a": 8.077, "b": 15.998, "c": 3.552, "beta": 101.28}, "sites": [["Ca", "4b", 0, 0.1127, 0], ["Ca", "4b", 0.1227, 0.3175, 0.3293], ["Gd", "2a", 0.3592, 0, 0.6728], ["B", "2a", 0.7341, 0, 0.3733], ["B", "4b", 0.3093, 0.1944, 0.7549], ["O", "2a", 0.1855, 0, 0.0924], ["O", "2a", 0.5599, 0, 0.2765], ["O", "4b", 0.1521, 0.1718, 0.5572], ["O", "4b", 0.3201, 0.4253, 0.4214], ["O", "4b", 0.3279, 0.269, 0.9502], ["O", "4b", 0.4472, 0.1429, 0.7527]], "relaxed_in": "r²SCAN", "starting_structure": "a measured one from the Crystallography Open Database"}, "values": {"is_altermagnet": false, "largest_spin_moment_within_a_sphere_μB": 6.84}, "ground_state": {"method": "r²SCAN", "program": "dft", "energy_above_hull_meV_per_atom": 0, "magnetic_order": "antiferromagnetic"}, "notes_on_the_results": {"notes": ["In the calculated order, spins are opposed in all of the Gd–Gd pairs at 3.55 Å. The real crystal's pattern can be another.", "It isn't an altermagnet, since a translation takes one spin's atoms to the other's, which makes the two spins' bands the same at every k-point. None of the orders that were searched is one."]}}